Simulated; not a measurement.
{"material": "P4₂/nmc ZrO₂(001) on P6₃/mmc Ru(10-11)", "what": "A dielectric film's permittivity, and the inverse capacitance of its ideal interface, calculated in r²SCAN+rVV10", "check_against_measurements": "The interface capacitance from this method failed its check against measurements, so it is only an ideal, abrupt interface's and shouldn't be taken for a real device's. On six measured capacitors it did worse than guessing, being about 60 m²/F too low for two of amorphous Al₂O₃, for which sapphire stood in, and from 7 too low to 9 too high for the others. The permittivities were far better than guessing, but also missed the bars that were set beforehand: the static one through a few crystals with soft modes, and the electronic one narrowly.", "cell": {"method": "Both lattices are from r²SCAN+rVV10 in VASP, and the electrode is strained to fit the film. This is the pair's smallest fit, whose faces needn't be those that would grow. The learned potential PET-MAD, with D3's dispersion, relaxed 32 placings and chose the endings and how the two lie. r²SCAN+rVV10 in our DFT code then relaxed the stack to 0.01 eV/Å, within any symmetry that it nearly had, and with the electrode's last 3 Å held where that potential left it. The DFT runs have no spin. It wasn't searched for unstable modes, and nothing tests whether the two would react.", "film": {"bulk_lattice_lengths_A": [3.596, 3.596, 5.201], "atoms": 81, "thickness_between_outer_atoms_A": 22.9, "plane_at_the_interface_before_relaxing": "3 O"}, "electrode": {"bulk_lattice_lengths_A": [2.699, 2.699, 4.267], "atoms": 30, "thickness_between_outer_atoms_A": 8.5, "plane_at_the_interface_before_relaxing": "6 Ru", "strain_in_the_plane": "+2.0% and −3.5%"}, "shortest_distance_across": "2.00 Å, from the electrode's Ru to the film's O"}, "definitions": "The permittivity is along the film's normal. For a film of thickness t, 1/C per area is t/(ε ε₀) plus this one interface's inverse capacitance, and a capacitor's other interface adds its own. t counts from where the film would begin if all its atoms had the density of its middle, and each Å by which that plane is moved into the film adds 11.29/ε m²/F. A negative value only means that the film acts thinner than t. The added oxide thickness is the same quantity in Å of SiO₂. The electrode's imperfect screening is included. A small part of that, the Fermi level's rise within its bands, was worked out from its levels outside the program. Here t counts from 1.29 Å above the electrode's highest atom. Our DFT code's own output counts t from the input's dielectric_boundary, midway between the two sides, and lacks that small part, so it prints another value.", "with_relaxed_ions": {"method": "r²SCAN+rVV10, on 6×4 k-points with 0.15 eV of Gaussian smearing. A charged sheet over the film draws in 3×10¹² electrons per cm², and the values come from a straight line through the potential's change in the film. The ions relax in its field, at 0 K, with the film free along its normal and in shear but clamped in its plane. Constant forces cancel those that the first relaxation left.", "program": "Our DFT code (PAW, 500 eV)", "known_error": "The permittivity was a median of 4% from measurements at room temperature, on 39 crystals, but four of the five measured above 30 came out 18 to 110% too high. The inverse capacitance failed its check, and in trials on about 40 stacks a thicker film, a tighter relaxation or an electrode's finer k-mesh moved it by up to 0.8 m²/F, but for one that then fell into another structure.", "warnings": ["Some of these results are doubtful; see the notes after them."], "errors_from_the_lines_bend_and_any_leak_alone": {"permittivity": 0.4, "inverse_capacitance_m2_per_F": 0.2}, "static_permittivity": 17.5, "inverse_interface_capacitance_m2_per_F": 0.5, "added_oxide_thickness_A": 0.2, "notes_on_the_results": {"warnings": ["The gate stack's results may be inaccurate because the permittivity varies by 2.0% near the middle of the film. Use a thicker film of one material."]}}, "with_frozen_ions": {"method": "r²SCAN+rVV10, on 6×4 k-points with 0.15 eV of Gaussian smearing. A charged sheet over the film draws in 3×10¹² electrons per cm², and the values come from a straight line through the potential's change in the film. The ions are frozen.", "program": "Our DFT code (PAW, 500 eV)", "known_error": "The permittivity was 5% too high on average, against 36 measured crystals. This inverse capacitance wasn't compared with measurements. A k-mesh twice as fine moved it by up to 0.3 m²/F on ten electrodes. VASP repeated it within 0.5 on five of the six stacks that had a value in both codes.", "errors_from_the_lines_bend_and_any_leak_alone": {"permittivity": 0.02, "inverse_capacitance_m2_per_F": 0.1}, "electronic_permittivity": 4.69, "inverse_interface_capacitance_m2_per_F": -0.7, "added_oxide_thickness_A": -0.2}, "bulk_crystal": {"method": "The dielectric response of the film's bulk crystal in r²SCAN+rVV10, along the film's normal, at 0 K and in a fixed cell", "program": "our DFT code", "known_error": "Against measurements, the electronic value was 5% too high on average (41 crystals). The static one was a median of 5% off (43), but up to 60% too high where a mode is soft, and over three times too high in rutile.", "warnings": ["Some of these results are doubtful; see the notes after them."], "pressure_at_this_lattice_GPa": -0.3, "static_permittivity": 18.1, "electronic_permittivity": 4.73, "notes_on_the_results": {"warnings": ["The static dielectric tensor may be off by 0.1% because a polar mode is soft. Rerun with .accuracy('high') and without any SCF tolerance, then compare the two tensors."]}}, "structure": {"about": "As relaxed above. The first 81 atoms are the film's.", "cell_in_the_plane_A": [[3.596, 3.596], [-7.192, 3.596]], "symbols": "O Zr O O Zr O O Zr O O Zr O O Zr O O Zr O O Zr O O Zr O O Zr O O Zr O O Zr O O Zr O O Zr O O Zr O O Zr O O Zr O O Zr O O Zr O O Zr O O Zr O O Zr O O Zr O O Zr O O Zr O O Zr O O Zr O O Zr O Ru Ru Ru Ru Ru Ru Ru Ru Ru Ru Ru Ru Ru Ru Ru Ru Ru Ru Ru Ru Ru Ru Ru Ru Ru Ru Ru Ru Ru Ru", "positions_A": "-1.83 3.66 38.90; -1.83 5.46 37.96; -3.62 5.46 37.02; -1.83 3.66 36.29; -3.62 3.66 35.31; -3.62 5.46 34.31; -1.83 3.66 33.70; -1.83 5.46 32.69; -3.62 5.46 31.67; -1.83 3.66 31.11; -3.62 3.67 30.09; -3.62 5.46 29.06; -1.82 3.67 28.51; -1.82 5.46 27.48; -3.62 5.47 26.45; -1.82 3.67 25.91; -3.62 3.67 24.88; -3.62 5.47 23.84; -1.81 3.68 23.30; -1.84 5.47 22.27; -3.62 5.48 21.23; -1.85 3.64 20.68; -3.63 3.66 19.66; -3.72 5.45 18.64; -2.05 3.60 17.98; -1.86 5.43 17.04; -3.67 5.17 16.03; -5.42 3.66 38.90; 1.77 1.87 37.96; -0.03 1.87 37.02; -5.42 3.66 36.29; 3.57 3.66 35.31; -0.03 1.87 34.32; -5.42 3.66 33.70; -5.42 5.46 32.69; -0.03 1.87 31.67; -5.42 3.66 31.11; -0.03 0.07 30.08; -0.03 1.87 29.06; -5.42 3.67 28.51; -5.42 5.47 27.48; -0.03 1.87 26.45; -5.42 3.67 25.90; -0.03 0.07 24.88; -0.04 1.87 23.84; -5.41 3.67 23.29; -5.42 5.47 22.26; -0.03 1.89 21.24; -5.44 3.69 20.65; -0.04 0.08 19.62; -0.04 1.93 18.62; -5.59 3.66 17.94; 1.75 1.90 17.10; 0.01 2.08 15.99; 1.77 3.66 38.90; -1.83 1.87 37.96; -3.62 1.87 37.02; 1.77 3.66 36.29; -0.03 3.66 35.31; -0.03 5.46 34.32; 1.77 3.66 33.70; -1.82 1.87 32.69; -0.03 5.46 31.68; 1.77 3.67 31.11; -0.03 3.67 30.09; -0.03 5.46 29.06; 1.77 3.67 28.51; -1.82 1.87 27.48; -0.03 5.47 26.46; 1.77 3.67 25.91; -0.03 3.67 24.88; -0.01 5.47 23.87; 1.77 3.66 23.30; -1.82 1.87 22.29; -3.63 1.86 21.30; 1.77 3.69 20.68; -0.03 3.69 19.71; -0.31 5.44 18.77; 1.81 3.73 18.05; -1.74 1.88 17.00; -0.02 5.08 16.38; -1.16 2.88 6.00; 1.08 4.22 6.27; -0.83 4.62 7.98; -2.17 2.33 8.27; 0.76 3.98 10.03; -1.79 4.09 10.36; -2.46 2.14 12.09; -0.22 3.47 12.42; -2.12 3.82 14.06; 0.07 5.17 14.38; -2.36 5.28 6.00; -3.71 3.02 6.27; -5.62 3.42 7.98; -3.37 4.73 8.27; -4.04 2.79 10.04; -3.00 6.49 10.37; -3.66 4.57 12.10; -1.43 5.87 12.46; -3.30 6.23 14.21; -4.64 4.01 14.46; 0.03 0.49 6.00; -4.91 5.42 6.27; 0.37 2.22 7.98; 2.62 3.53 8.27; -5.24 5.18 10.04; -0.58 1.69 10.36; 2.34 3.35 12.11; 0.99 1.04 12.47; -0.94 1.44 14.15; 1.31 2.82 14.42"}, "run_times": ["structure search with the learned potential PET-MAD and D3 (111 atoms): 263 s on 16 vCPUs (AMD EPYC).", "r²SCAN+rVV10 relaxation of the stack in our DFT code (111 atoms): 935 s on 16 vCPUs (Intel Xeon).", "r²SCAN+rVV10 gating of the stack with frozen ions in our DFT code (111 atoms): 1,462 s on 16 vCPUs (Intel Xeon).", "r²SCAN+rVV10 gating of the stack with relaxed ions in our DFT code (111 atoms): 3,871 s on 32 vCPUs (AMD EPYC).", "r²SCAN+rVV10 dielectric response of the bulk crystal in our DFT code (6 atoms): 16 s on 16 vCPUs (AMD EPYC)."]}